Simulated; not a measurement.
{"film": "amorphous In–Ga–Zn oxide (In:Ga:Zn = 5:1:3)", "defect": "an oxygen vacancy", "method": "Plane-wave PAW DFT in VASP 6.6.1, with the potentials In_d, Ga_d_GW, Zn, O and H, at 450 eV, in a periodic amorphous cell of about 72 metal atoms, made self-consistent at the one k-point (¼, ¼, ¼). Each run begins with a rough one in PBEsol, which in a charged cell gives a BRMIX warning, as it starts from neutral atoms. Every run is a single point at a structure that r²SCAN relaxed in our DFT code, in a cell that a learned potential had quenched. A defect's structure is a minimum from a search about one site. It needn't be the lowest there, nor its charge the stable one. The cell has one defect for about 100 O, and a uniform background cancels any charge. Its O are matched to the perfect film's by the least movement, which also names any vacant site, and a distance from the defect is from the nearest of that site and its H. r²SCAN and LAK are meta-GGAs, and HSE06 is a screened hybrid. A hyperfine coupling, as ESR or ENDOR sees it, is between the cell's one unpaired electron and a nucleus, with the atoms at rest, scalar relativity and no spin–orbit coupling. It has an isotropic (Fermi contact) part and a dipolar one, and its principal values include both. The core's polarisation is included for O, and left out for the metals. The nuclear g-factors are 5.586 for ¹H, −0.758 for ¹⁷O, 1.231 for ¹¹⁵In, 1.344 for ⁶⁹Ga and 0.350 for ⁶⁷Zn, from PySCF's table. An atom's spin is that within its own sphere, so the atoms' spins add up to less than one, and H's small sphere holds only about 37% of a neutral H atom's. The spread is the share of the atoms over which the spin lies, by the participation ratio of their spins' sizes. The pattern's standard deviation is that in field of all the ESR lines together, resolved splittings included, from the couplings of all the cell's In, Ga and H, taken as those isotopes, over all directions, at a g of 2 and in a much greater field. It isn't one line's width, and where one nucleus gives most of it, ESR may see separate lines. In, Ga and Zn count as bonded to O within 2.65, 2.35 and 2.5 Å, and to H within 2.45, 2.2 and 2.25, and H to O within 1.3.", "film's_making": "The film is modelled by 6 cubic, periodic and stoichiometric cells of 168 atoms, with no surface and no hydrogen of their own. A learned potential cooled each from a melt, at 10 K/ps from 1,900 to 700 K, at no pressure. 2 more of this film's cells were dropped for beginning to crystallise. r²SCAN relaxed the cells to zero pressure, though a cube keeps a shear stress of about 1 GPa, and aged them: it put a vacancy (neutral, and +2) or a proton at each O, or a hydride beside each metal atom, relaxed, undid that and relaxed again, and kept any form that was over 0.04 eV lower with no O–O or metal–metal bond. A wider search can still find lower ones. A sputtered or ALD film isn't made so, and its structure may differ.", "known_errors": "Such a form is almost never the stable one, and many sites have none. Of about 2,100, 99% lay over the mean of the two neighbouring charges in HSE06, and a neutral H atom by 1.7 to 3.2 eV. In eight small radicals in r²SCAN, each element's largest principal values were on average within 3% of those of PySCF with all electrons. In another, whose spin lies in a p orbital of O, r²SCAN's isotropic part there was 50% too large, and HSE06's 4%. At a Zn with spin in its d shell, the core's term that is left out can exceed the isotropic coupling. In six defects' cells in r²SCAN, four k-points moved the largest isotropic coupling by at most 3%, though in three the gap closed, so a larger cell, which wasn't tried, might not hold the electron so. LAK's and HSE06's values are at r²SCAN's structure, and would differ at their own. No second code has repeated a film.", "lab_check": "Against the largest principal values at ten nuclei, of interstitial Zn in ZnSe, H in CaF₂, muonium in MgO and the radicals ZnH, GaO and InO, HSE06's median miss was 5%, with eight within 30%, which passes our bars of 15% and three quarters. r²SCAN's was 5%, and LAK's 6%. But the only Ga and In among them, in GaO and InO, were 46 and 68% too small in HSE06, 30 and 44% in r²SCAN, and 10 and 12% in LAK. We found no measured coupling of a vacancy, or in a film.", "series": "Hyperfine couplings: oxygen vacancies in amorphous In–Ga–Zn oxide (In:Ga:Zn = 5:1:3)", "cell": {"name": "cell 1, site 108", "atoms_with_no_defect": "In40 Ga8 Zn24 O96", "side_Å": 12.89, "film's_density_g/cm³": 6.31}, "charge": "+1", "metals_about_the_vacant_site_in_the_perfect_film": "In2GaZn", "atoms_within_4_Å_of_the_defect_or_described_below,_by_their_numbers_in_this_cell,_xyz_in_Å": "the vacant site: 0.00 0.00 0.00; Ga 41: -1.24 -1.49 -0.88; In 26: 0.35 -1.39 1.67; In 29: 2.02 0.27 -1.39; Zn 62: -0.25 2.53 0.15; O 80: -1.29 -0.33 2.43; O 89: 1.64 2.21 -0.53; O 154: -0.35 -2.84 0.00; O 153: -2.79 -1.16 0.04; O 137: 2.18 -1.98 0.78; O 143: -0.97 2.47 -1.68; O 90: -1.29 -1.26 -2.66; O 159: 1.79 -1.76 -2.09; O 141: 1.68 -0.20 2.83; O 147: 0.93 1.11 -3.10; In 31: -1.28 0.85 -3.14; Ga 40: -2.93 -0.83 1.86; Zn 55: 1.61 -3.17 -0.71; Zn 58: 3.18 -0.45 1.69; O 104: -2.35 2.73 0.82; O 155: 3.81 0.47 0.03; O 133: -3.25 0.71 -1.92; In 28: 3.45 3.35 -0.43", "about_this_form": ["This form is a minimum in r²SCAN, but not in HSE06. Relaxing it in HSE06 in our DFT code led to another structure, with a move of 0.5 Å and a formation energy about 0.1 eV lower. All values here, HSE06's included, are at r²SCAN's structure.", "In r²SCAN this form's highest filled level lies over the conduction edge or within 0.6 eV of it, so in a larger cell the band may take its electrons."], "electrons": "one more than O²⁻, OH⁻, H⁻ and H₂ need", "spin's_spread": {"r²SCAN": 0.113, "LAK": 0.104, "HSE06": 0.089}, "atom_with_the_most_spin_in_its_sphere": {"r²SCAN": "Ga 41", "LAK": "Ga 41", "HSE06": "Ga 41"}, "nuclei,_which_are_any_H_and_the_atoms_with_the_most_spin_or_contact_density": [{"nucleus": "⁶⁹Ga of atom 41", "neighbours": "O at 1.79, 1.84 and 1.84 Å; nearest metal In at 3.01 Å", "from_the_defect_Å": 2.13, "in_the_perfect_film": "O at 1.80, 1.88, 1.88 and 1.92 Å; nearest metal In at 2.91 Å", "moved_from_there_Å": 0.21, "spin_in_s,_p_and_d": {"r²SCAN": "0.030 0.041 0.012", "LAK": "0.030 0.042 0.012", "HSE06": "0.031 0.043 0.014"}, "isotropic_coupling_MHz": {"r²SCAN": 578, "LAK": 585, "HSE06": 579}, "principal_values_MHz": {"r²SCAN": [545, 547, 642], "LAK": [547, 550, 659], "HSE06": [545, 547, 646]}}, {"nucleus": "¹⁷O of atom 154", "neighbours_(and_how_many_O_each_metal_has)": "Ga at 1.84 Å (3 O), Zn at 2.03 Å (4 O), Zn at 2.11 Å (4 O), In at 2.32 Å (5 O)", "from_the_defect_Å": 2.86, "in_the_perfect_film": "Ga at 1.88 Å (4 O), Zn at 1.97 Å (4 O), Zn at 2.13 Å (4 O), In at 2.24 Å (6 O)", "moved_from_there_Å": 0.08, "spin_in_s,_p_and_d": {"r²SCAN": "0.007 0.050 0.000", "LAK": "0.007 0.053 0.000", "HSE06": "0.008 0.050 0.000"}, "isotropic_coupling_MHz": {"r²SCAN": -64.9, "LAK": -67.0, "HSE06": -70.4}, "principal_values_MHz": {"r²SCAN": [-54.6, -55.0, -85.2], "LAK": [-57.0, -57.1, -86.8], "HSE06": [-59.5, -60.1, -91.7]}}, {"nucleus": "¹¹⁵In of atom 29", "neighbours": "O at 2.15, 2.16, 2.16, 2.19 and 2.29 Å; nearest metal In at 3.13 Å", "from_the_defect_Å": 2.47, "in_the_perfect_film": "O at 2.16, 2.16, 2.17, 2.20, 2.28 and 2.40 Å; nearest metal In at 3.21 Å", "moved_from_there_Å": 0.18, "spin_in_s,_p_and_d": {"r²SCAN": "0.025 0.015 0.005", "LAK": "0.023 0.015 0.005", "HSE06": "0.028 0.016 0.005"}, "isotropic_coupling_MHz": {"r²SCAN": 747, "LAK": 631, "HSE06": 780}, "principal_values_MHz": {"r²SCAN": [728, 729, 783], "LAK": [611, 612, 671], "HSE06": [759, 760, 821]}}, {"nucleus": "¹⁷O of atom 90", "neighbours_(and_how_many_O_each_metal_has)": "Ga at 1.79 Å (3 O), Zn at 2.01 Å (4 O), In at 2.16 Å (6 O)", "from_the_defect_Å": 3.21, "in_the_perfect_film": "Ga at 1.80 Å (4 O), Zn at 1.98 Å (4 O), In at 2.19 Å (6 O)", "moved_from_there_Å": 0.1, "spin_in_s,_p_and_d": {"r²SCAN": "0.003 0.036 0.000", "LAK": "0.003 0.040 0.000", "HSE06": "0.004 0.035 0.000"}, "isotropic_coupling_MHz": {"r²SCAN": -30.0, "LAK": -31.0, "HSE06": -30.6}, "principal_values_MHz": {"r²SCAN": [-22.5, -22.7, -44.9], "LAK": [-23.3, -23.6, -46.2], "HSE06": [-23.2, -23.5, -45.1]}}, {"nucleus": "¹¹⁵In of atom 26", "neighbours": "O at 2.09, 2.11, 2.12, 2.13 and 2.32 Å; nearest metal Zn at 2.97 Å", "from_the_defect_Å": 2.2, "in_the_perfect_film": "O at 2.11, 2.16, 2.16, 2.19, 2.24 and 2.26 Å; nearest metal Ga at 2.91 Å", "moved_from_there_Å": 0.05, "spin_in_s,_p_and_d": {"r²SCAN": "0.012 0.013 0.007", "LAK": "0.011 0.013 0.008", "HSE06": "0.016 0.015 0.008"}, "isotropic_coupling_MHz": {"r²SCAN": 373, "LAK": 322, "HSE06": 442}, "principal_values_MHz": {"r²SCAN": [353, 356, 411], "LAK": [299, 302, 365], "HSE06": [418, 421, 486]}}, {"nucleus": "¹¹⁵In of atom 28", "neighbours": "O at 2.14, 2.18, 2.18, 2.20 and 2.20 Å; nearest metal In at 3.26 Å", "from_the_defect_Å": 4.83, "in_the_perfect_film": "O at 2.08, 2.16, 2.20, 2.21 and 2.23 Å; nearest metal In at 3.27 Å", "moved_from_there_Å": 0.1, "spin_in_s,_p_and_d": {"r²SCAN": "0.005 0.001 0.000", "LAK": "0.004 0.001 0.000", "HSE06": "0.005 0.001 0.000"}, "isotropic_coupling_MHz": {"r²SCAN": 145, "LAK": 110, "HSE06": 129}, "principal_values_MHz": {"r²SCAN": [143, 143, 148], "LAK": [108, 109, 114], "HSE06": [127, 127, 133]}}], "ESR_pattern's_standard_deviation_mT": {"whole": {"r²SCAN": 91.7, "LAK": 78.2, "HSE06": 96.9}, "without_the_nucleus_that_adds_most": {"r²SCAN": 50.2, "LAK": 43.8, "HSE06": 54.5}}, "run_times": ["r²SCAN single point with spin, and hyperfine couplings, in VASP (167 atoms): 1,696 s on 16 vCPUs (AMD EPYC).", "LAK single point with spin, and hyperfine couplings, in VASP (167 atoms): 2,238 s on 16 vCPUs (AMD EPYC).", "HSE06 single point with spin, and hyperfine couplings, in VASP (167 atoms): 2,526 s on 32 vCPUs (Intel Xeon)."]}